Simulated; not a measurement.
{"formula": "La3BiAsO", "space_group": "P2_1/m", "property": "surface energy and work function", "of": {"face": "(0 0 1)", "terminations": ["O, with La at 0.65 Å beneath it as cut", "Bi, with La at 0.52 Å beneath it as cut"]}, "method": {"name": "r²SCAN+rVV10 on a slab", "program": "dft", "known_error": "In our r²SCAN tests, work functions were 0.2 eV too low on average and up to 0.7 (37 faces of 16 crystals), and five elements' mean surface energies within 21% of measurement; compounds' are untested."}, "notes": ["The surface stress is rough: in our test on one face of a metal, it went from 0.8 to 1.9 N/m with the mesh and the thickness.", "The cut breaks 7.6 La–La (3.87 to 3.89 Å), 5.0 La–Bi (3.52 Å), 2.5 La–As (3.12 Å) and 2.5 La–O (2.39 Å) bonds per nm², for the two new faces together.", "The slab's two sides differ, so its energy and stress are their means, and any pair of numbers is in the order of the terminations.", "The slab is bare and stoichiometric. A learned potential (PET-OMat) chose its cut and starting positions, from which r²SCAN+rVV10 relaxed it, with its middle held. A reconstruction may have been missed, and no other thickness was tried.", "The values leave out spin–orbit coupling."], "values": {"mean_surface_energy_J_per_m2": 0.75, "work_function_eV": [2.48, 3.43], "mean_tensile_surface_stress_averaged_over_directions_N_per_m": 0.6, "outer_atoms_move_out_from_slab_middle_A": [{"O": -0.11}, {"Bi": -0.11}]}, "structure": {"cell": {"a": 9.162, "b": 4.336, "c": 9.38, "beta": 101.64}, "sites": [["La", "2e", 0.0743, 0.25, 0.3315], ["La", "2e", 0.3326, 0.25, 0.98], ["La", "2e", 0.6122, 0.25, 0.3498], ["Bi", "2e", 0.6721, 0.25, 0.7249], ["As", "2e", 0.1556, 0.25, 0.6582], ["O", "2e", 0.5853, 0.25, 0.0912]], "relaxed_in": "r²SCAN+rVV10", "starting_structure": "a calculated one from the Alexandria database", "slab": {"atoms": 24, "thickness_A": 18.4, "surface_cell": {"a": 4.34, "b": 9.16, "gamma": 90.0}}}, "ground_state": {"method": "r²SCAN+rVV10", "program": "dft", "energy_above_hull_meV_per_atom": 48, "magnetic_order": "none"}, "run_times": {"this_property": ["The learned potential PET-OMat, first guess at the structure, which DFT may not use (12 atoms): 9 s on 4 vCPUs (AMD EPYC).", "The learned potential PET-OMat, screening and relaxations of candidate slabs, 3 runs (at most 112 atoms): from 31 s (1 face) to 4.2 min (13 faces) on 16 vCPUs (AMD EPYC), summing to 5.3 min.", "r²SCAN+rVV10 relaxation in a fixed cell, 3 runs (24 atoms, 36 k-points, cell with vacuum): from 66 s (6 steps) to 84 s (5 steps) on 16 vCPUs, summing to 3.8 min.", "r²SCAN+rVV10 single point, 6 runs: from 26 s to 62 s (both of those: 12 atoms, 624 k-points) on 16 vCPUs, summing to 4.0 min.", "Together these used 3.5 vCPU-hours.", "These runs were for 3 cuts of its faces together."]}}